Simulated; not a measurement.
{"material": "Y₃Ge₅ on diamond(110)", "family": "contacts to diamond", "design": {"semiconductor": "diamond", "face": "(110)", "contact": "Y3Ge5", "termination": null}, "name": "Y₃Ge₅ on diamond(110)", "semiconductor": "diamond", "semiconductor_face": "(110)", "contact": "Y3Ge5", "contact_structure": "AlB₂ type with ordered vacancies", "contact_space_group": "P-62m", "spin": "none, so any magnetic order is left out", "terminating_element": null, "segregated_element": null, "method": "Periodic cells of alternating semiconductor and contact, each with two interfaces and its own orientation of the contact, which takes the strain. The learned potential PET-MAD chose each cell's endings and arrangement. Our DFT code then relaxed all but the semiconductor's middle in r²SCAN (PAW, 480 eV). A barrier joins r²SCAN's Fermi level to the bulk's HSE06 band edges through the electrostatic potential in that middle, with spin–orbit coupling in the valence edge. It and the interface energy are means of the cell's two interfaces. The interface energy is against the bulk semiconductor and the strained contact, whose strain energy is the learned potential's, at the chemical potentials given, which are in the middle of any range that is left free, and against the pure element for any added atoms. That with no reservoir has each cell at the potentials that favour it least, of those that the two crystals allow. A relaxation has settled once its forces are under 0.12 eV/Å and the next step promises under 0.03 eV, or once they are under 0.35 eV/Å and two steps have gained under 0.03 eV.", "check_against_measurements": {"summary": "This method failed its comparison with measurements on such contacts. Against published hole barriers of 38 contacts on bare or terminated diamond, it was 0.62 eV off (root mean square), and 0.31 eV too high on average. The difference between two contacts or terminations was 0.66 eV off, which ties with the 0.67 eV of predicting none. Compounds and interface energies are unchecked. That comparison came before terminated faces were made to keep their order, and a rerun of most of those cases was no better. The calculated gap is 5.30 eV, against a measured 5.47 (as quoted by Baumann and Nemanich, Journal of Applied Physics 83, 2072, 1998). So these values are this method's, and aren't known to be a real contact's.", "properties": {}}, "notes": ["every interface is clean and at 0 K; the search lets the outer 3 to 4 Å of each crystal mix, which for a reactive metal can take up most or all of the contact, as that may be only 11 Å thick", "the search is short and can miss the lowest arrangement, and the barriers have no image lowering or band bending", "the k-mesh is shifted to leave out the zone's centre, so states at a band's very edge aren't sampled; a negative barrier means that the Fermi level lies in the band, and its size is rough", "VASP supplied the band edges' small steps from the k-mesh to the true extrema, and the spin–orbit shift"], "electron_barrier_eV": 4.12, "hole_barrier_eV": 1.18, "hse06_band_gap_eV": 5.3, "interface_energy_J_per_m2": 3.71, "interface_energy_with_no_reservoir_J_per_m2": 4.15, "values_are": "means over the cells", "cells_without_a_result": 0, "barrier_standard_error_eV": 0.1, "barrier_standard_error_is": "from the 0.14 eV by which such a contact's cells usually scatter", "chemical_potentials_against_the_elements_eV": {"C": 0.0, "Y": -1.02, "Ge": -0.61}, "cells": [{"contact_face": "(11-20)", "contact_strains_percent": [4.5, 3.2], "area_angstrom2": 53.8, "formula": "C144Ge17Y13", "electron_barrier_eV": 4.11, "hole_barrier_eV": 1.19, "interface_energy_J_per_m2": 3.64, "rough_electron_barriers_at_the_semiconductors_upper_and_lower_faces_from_the_field_in_its_middle_eV": [4.18, 4.04], "k_mesh": [6, 2, 1], "largest_force_eV_per_angstrom": 0.132, "relaxation_settled": true, "thickest_mixed_layer_angstrom": 0.0, "contact_atoms": 30, "contact_atoms_over_3.6_angstrom_from_the_semiconductors": 18, "structure_from_the_learned_potential": {"lattice_angstrom": [[2.518, 3.561, 0.0], [-10.071, 7.121, 0.0], [0.159, 0.29, 28.194]], "species": ["Ge", "Ge", "Ge", "Ge", "Ge", "Y", "Y", "Y", "Y", "C", "C", "C", "C", "C", "C", "C", "C", "C", "C", "C", "C", "C", "C", "C", "C", "C", "C", "C", "C", "C", "C", "C", "C", "C", "C", "C", "C", "C", "C", "C", "C", "C", "C", "C", "C", "C", "C", "C", "C", "C", "C", "C", "C", "C", "C", "C", "C", "C", "C", "C", "C", "C", "C", "C", "C", "C", "C", "C", "C", "C", "C", "C", "C", "C", "C", "C", "C", "C", "C", "C", "C", "C", "C", "C", "C", "C", "C", "C", "C", "C", "C", "C", "C", "C", "C", "C", "C", "C", "C", "C", "C", "C", "C", "C", "C", "C", "C", "C", "C", "C", "C", "C", "C", "C", "C", "C", "C", "C", "C", "C", "C", "C", "C", "C", "C", "C", "C", "C", "C", "C", "C", "C", "C", "C", "C", "C", "C", "C", "C", "C", "C", "C", "C", "C", "C", "C", "C", "C", "C", "C", "C", "C", "C", "Ge", "Ge", "Y", "Y", "Y", "Ge", "Ge", "Ge", "Ge", "Ge", "Y", "Y", "Y", "Ge", "Ge", "Ge", "Ge", "Ge", "Y", "Y", "Y"], "cartesian_positions_angstrom": [[-0.672, 4.003, -11.879], [-7.241, 8.661, -10.858], [-4.169, 6.492, -10.856], [-2.157, 5.067, -10.104], [0.811, 2.945, -10.105], [-1.928, 2.228, -9.245], [-9.291, 7.42, -8.693], [-4.656, 4.161, -8.687], [-5.759, 7.518, -8.638], [-6.302, 5.345, -6.995], [-7.561, 6.241, -6.992], [-2.534, 2.644, -6.924], [-1.251, 1.801, -6.925], [-5.002, 6.141, -6.92], [-6.33, 8.995, -6.927], [1.26, 1.85, -6.878], [-2.522, 6.153, -6.882], [-3.761, 5.349, -6.838], [-7.573, 9.775, -6.839], [-1.262, 5.47, -6.779], [-0.002, 2.533, -6.777], [-3.793, 7.999, -5.704], [-5.048, 7.128, -5.693], [-7.547, 7.137, -5.701], [-1.258, 4.423, -5.696], [-0.008, 3.584, -5.692], [-6.295, 8.011, -5.693], [-2.511, 3.575, -5.673], [1.252, 4.429, -5.666], [-3.767, 4.427, -5.642], [-0.006, 0.021, -5.649], [-8.815, 7.994, -5.652], [-5.037, 3.582, -5.659], [-7.547, 6.237, -4.419], [-6.293, 5.341, -4.421], [-5.034, 6.236, -4.412], [-2.514, 2.678, -4.408], [-6.289, 8.902, -4.412], [-1.264, 1.78, -4.404], [-2.518, 6.245, -4.395], [0.003, 2.663, -4.395], [-7.554, 9.798, -4.396], [1.265, 1.774, -4.397], [-1.258, 5.35, -4.399], [-3.769, 5.343, -4.39], [-7.553, 7.121, -3.147], [-6.294, 8.011, -3.147], [-2.518, 7.121, -3.147], [-3.777, 4.451, -3.147], [-5.036, 7.121, -3.147], [-3.777, 8.011, -3.147], [-2.518, 3.561, -3.147], [-1.259, 4.451, -3.147], [-7.553, 10.682, -3.147], [-8.812, 8.011, -3.147], [0.0, 3.561, -3.147], [-1.259, 0.89, -3.147], [-6.294, 8.902, -1.888], [-7.553, 6.231, -1.888], [-3.777, 5.341, -1.888], [-2.518, 6.231, -1.888], [-6.294, 5.341, -1.888], [-5.036, 6.231, -1.888], [-1.259, 5.341, -1.888], [-2.518, 2.67, -1.888], [-8.812, 8.902, -1.888], [-7.553, 9.792, -1.888], [-1.259, 1.78, -1.888], [0.0, 2.67, -1.888], [-7.553, 7.121, -0.629], [-6.294, 8.011, -0.629], [-2.518, 7.121, -0.629], [-3.777, 4.451, -0.629], [-5.036, 7.121, -0.629], [-3.777, 8.011, -0.629], [-2.518, 3.561, -0.629], [-1.259, 4.451, -0.629], [-7.553, 10.682, -0.629], [-8.812, 8.011, -0.629], [0.0, 3.561, -0.629], [1.259, 4.451, -0.629], [-6.294, 8.902, 0.629], [-7.553, 6.231, 0.629], [-3.777, 5.341, 0.629], [-2.518, 6.231, 0.629], [-6.294, 5.341, 0.629], [-5.036, 6.231, 0.629], [-1.259, 5.341, 0.629], [-2.518, 2.67, 0.629], [-8.812, 8.902, 0.629], [-7.553, 9.792, 0.629], [-1.259, 1.78, 0.629], [0.0, 2.67, 0.629], [-7.553, 7.121, 1.888], [-6.294, 8.011, 1.888], [-2.518, 7.121, 1.888], [-3.777, 4.451, 1.888], [-5.036, 7.121, 1.888], [-3.777, 8.011, 1.888], [-2.518, 3.561, 1.888], [-1.259, 4.451, 1.888], [-7.553, 10.682, 1.888], [-8.812, 8.011, 1.888], [0.0, 3.561, 1.888], [1.259, 4.451, 1.888], [-6.294, 8.902, 3.147], [-7.553, 6.231, 3.147], [-3.777, 5.341, 3.147], [-2.518, 6.231, 3.147], [-6.294, 5.341, 3.147], [-5.036, 6.231, 3.147], [-1.259, 5.341, 3.147], [-2.518, 2.67, 3.147], [-8.812, 8.902, 3.147], [-7.553, 9.792, 3.147], [-1.259, 1.78, 3.147], [0.0, 2.67, 3.147], [-5.028, 7.129, 4.4], [-7.56, 7.113, 4.389], [-6.286, 4.459, 4.396], [-5.024, 3.564, 4.41], [0.001, 0.003, 4.388], [-6.298, 8.001, 4.398], [-8.811, 8.008, 4.389], [-3.764, 4.453, 4.402], [-0.01, 3.541, 4.413], [-1.26, 4.442, 4.416], [1.246, 4.44, 4.4], [-2.514, 3.547, 4.416], [-7.535, 9.784, 5.634], [-7.554, 6.218, 5.643], [-6.285, 5.384, 5.644], [-5.029, 6.254, 5.658], [-6.286, 8.891, 5.657], [-3.777, 5.364, 5.659], [1.268, 1.782, 5.66], [-0.002, 2.634, 5.679], [-2.514, 6.231, 5.678], [-1.26, 1.762, 5.68], [-2.521, 2.635, 5.693], [-1.263, 5.36, 5.718], [-1.249, 4.302, 6.82], [-7.554, 7.067, 6.889], [-6.284, 4.546, 6.889], [-5.065, 3.647, 6.902], [-3.756, 4.437, 6.911], [1.248, 4.401, 6.908], [-8.764, 7.965, 6.9], [0.006, 0.03, 6.914], [-4.982, 7.197, 6.939], [-6.334, 7.959, 6.942], [-2.507, 3.576, 6.946], [-0.004, 3.566, 6.958], [-7.471, 9.141, 8.246], [-3.757, 6.15, 8.296], [-0.366, 1.751, 8.875], [-6.733, 5.975, 8.932], [-3.489, 3.52, 9.239], [-0.585, 4.361, 10.065], [-6.732, 8.683, 10.59], [-4.415, 7.017, 10.67], [-2.358, 5.472, 11.439], [1.283, 3.128, 11.311], [-1.76, 2.516, 12.399], [-8.602, 7.384, 12.571], [-5.041, 4.78, 12.63], [-5.547, 7.86, 13.227], [-1.788, 5.203, 13.904], [0.813, 3.363, 13.82], [-7.214, 9.043, 14.783], [-3.9, 6.66, 14.805], [-6.823, 6.081, 15.821], [-3.524, 3.753, 15.921], [-0.029, 1.288, 15.894]]}, "structure_relaxed_in_r2scan": {"lattice_angstrom": [[2.518, 3.561, 0.0], [-10.071, 7.121, 0.0], [0.136, 0.273, 28.24]], "species": ["Ge", "Ge", "Ge", "Ge", "Ge", "Y", "Y", "Y", "Y", "C", "C", "C", "C", "C", "C", "C", "C", "C", "C", "C", "C", "C", "C", "C", "C", "C", "C", "C", "C", "C", "C", "C", "C", "C", "C", "C", "C", "C", "C", "C", "C", "C", "C", "C", "C", "C", "C", "C", "C", "C", "C", "C", "C", "C", "C", "C", "C", "C", "C", "C", "C", "C", "C", "C", "C", "C", "C", "C", "C", "C", "C", "C", "C", "C", "C", "C", "C", "C", "C", "C", "C", "C", "C", "C", "C", "C", "C", "C", "C", "C", "C", "C", "C", "C", "C", "C", "C", "C", "C", "C", "C", "C", "C", "C", "C", "C", "C", "C", "C", "C", "C", "C", "C", "C", "C", "C", "C", "C", "C", "C", "C", "C", "C", "C", "C", "C", "C", "C", "C", "C", "C", "C", "C", "C", "C", "C", "C", "C", "C", "C", "C", "C", "C", "C", "C", "C", "C", "C", "C", "C", "C", "C", "C", "Ge", "Ge", "Y", "Y", "Y", "Ge", "Ge", "Ge", "Ge", "Ge", "Y", "Y", "Y", "Ge", "Ge", "Ge", "Ge", "Ge", "Y", "Y", "Y"], "cartesian_positions_angstrom": [[-0.713, 3.995, -11.885], [-7.3, 8.644, -10.944], [-4.189, 6.468, -10.912], [-2.181, 5.052, -10.082], [0.784, 2.924, -10.116], [-1.958, 2.222, -9.221], [-9.318, 7.368, -8.656], [-4.715, 4.166, -8.654], [-5.846, 7.448, -8.631], [-6.307, 5.362, -6.962], [-7.561, 6.236, -6.951], [-2.537, 2.641, -6.897], [-1.245, 1.798, -6.903], [-5.002, 6.133, -6.899], [-6.326, 9.002, -6.927], [1.245, 1.847, -6.878], [-2.512, 6.154, -6.872], [-3.753, 5.377, -6.813], [-7.588, 9.754, -6.801], [-1.261, 5.451, -6.76], [-0.005, 2.544, -6.75], [-3.787, 7.998, -5.7], [-5.038, 7.137, -5.694], [-7.551, 7.143, -5.696], [-1.263, 4.422, -5.692], [-0.005, 3.584, -5.691], [-6.298, 8.008, -5.692], [-2.519, 3.568, -5.674], [1.254, 4.434, -5.669], [-3.771, 4.428, -5.653], [-0.012, 0.014, -5.642], [-8.819, 7.989, -5.653], [-5.037, 3.58, -5.66], [-7.553, 6.233, -4.418], [-6.3, 5.345, -4.42], [-5.039, 6.228, -4.414], [-2.518, 2.672, -4.407], [-6.293, 8.908, -4.414], [-1.266, 1.778, -4.407], [-2.523, 6.232, -4.404], [-0.002, 2.658, -4.398], [-7.556, 9.79, -4.392], [1.26, 1.78, -4.401], [-1.262, 5.349, -4.4], [-3.778, 5.342, -4.397], [-7.553, 7.121, -3.147], [-6.294, 8.011, -3.147], [-2.518, 7.121, -3.147], [-3.777, 4.451, -3.147], [-5.036, 7.121, -3.147], [-3.777, 8.011, -3.147], [-2.518, 3.561, -3.147], [-1.259, 4.451, -3.147], [-7.553, 10.682, -3.147], [-8.812, 8.011, -3.147], [0.0, 3.561, -3.147], [-1.259, 0.89, -3.147], [-6.294, 8.902, -1.888], [-7.553, 6.231, -1.888], [-3.777, 5.341, -1.888], [-2.518, 6.231, -1.888], [-6.294, 5.341, -1.888], [-5.036, 6.231, -1.888], [-1.259, 5.341, -1.888], [-2.518, 2.67, -1.888], [-8.812, 8.902, -1.888], [-7.553, 9.792, -1.888], [-1.259, 1.78, -1.888], [0.0, 2.67, -1.888], [-7.553, 7.121, -0.629], [-6.294, 8.011, -0.629], [-2.518, 7.121, -0.629], [-3.777, 4.451, -0.629], [-5.036, 7.121, -0.629], [-3.777, 8.011, -0.629], [-2.518, 3.561, -0.629], [-1.259, 4.451, -0.629], [-7.553, 10.682, -0.629], [-8.812, 8.011, -0.629], [0.0, 3.561, -0.629], [1.259, 4.451, -0.629], [-6.294, 8.902, 0.629], [-7.553, 6.231, 0.629], [-3.777, 5.341, 0.629], [-2.518, 6.231, 0.629], [-6.294, 5.341, 0.629], [-5.036, 6.231, 0.629], [-1.259, 5.341, 0.629], [-2.518, 2.67, 0.629], [-8.812, 8.902, 0.629], [-7.553, 9.792, 0.629], [-1.259, 1.78, 0.629], [0.0, 2.67, 0.629], [-7.553, 7.121, 1.888], [-6.294, 8.011, 1.888], [-2.518, 7.121, 1.888], [-3.777, 4.451, 1.888], [-5.036, 7.121, 1.888], [-3.777, 8.011, 1.888], [-2.518, 3.561, 1.888], [-1.259, 4.451, 1.888], [-7.553, 10.682, 1.888], [-8.812, 8.011, 1.888], [0.0, 3.561, 1.888], [1.259, 4.451, 1.888], [-6.294, 8.902, 3.147], [-7.553, 6.231, 3.147], [-3.777, 5.341, 3.147], [-2.518, 6.231, 3.147], [-6.294, 5.341, 3.147], [-5.036, 6.231, 3.147], [-1.259, 5.341, 3.147], [-2.518, 2.67, 3.147], [-8.812, 8.902, 3.147], [-7.553, 9.792, 3.147], [-1.259, 1.78, 3.147], [0.0, 2.67, 3.147], [-5.029, 7.135, 4.4], [-7.559, 7.119, 4.394], [-6.287, 4.461, 4.4], [-5.034, 3.562, 4.41], [0.0, 0.006, 4.401], [-6.298, 8.005, 4.401], [-8.811, 8.012, 4.399], [-3.776, 4.448, 4.41], [-0.003, 3.558, 4.419], [-1.265, 4.438, 4.411], [1.255, 4.451, 4.404], [-2.52, 3.552, 4.425], [-7.54, 9.784, 5.65], [-7.556, 6.221, 5.645], [-6.289, 5.38, 5.647], [-5.035, 6.259, 5.659], [-6.288, 8.893, 5.656], [-3.781, 5.357, 5.666], [1.263, 1.784, 5.673], [-0.007, 2.638, 5.678], [-2.518, 6.237, 5.688], [-1.26, 1.77, 5.682], [-2.52, 2.642, 5.704], [-1.262, 5.358, 5.721], [-1.248, 4.298, 6.791], [-7.559, 7.079, 6.883], [-6.291, 4.539, 6.892], [-5.069, 3.639, 6.913], [-3.767, 4.427, 6.913], [1.24, 4.395, 6.876], [-8.77, 7.975, 6.901], [0.0, 0.04, 6.906], [-4.996, 7.188, 6.923], [-6.336, 7.971, 6.924], [-2.505, 3.573, 6.957], [-0.002, 3.587, 6.962], [-7.452, 9.159, 8.241], [-3.799, 6.139, 8.225], [-0.362, 1.735, 8.822], [-6.847, 5.958, 8.91], [-3.555, 3.524, 9.27], [-0.642, 4.347, 10.13], [-6.752, 8.628, 10.617], [-4.402, 6.876, 10.582], [-2.376, 5.461, 11.514], [1.222, 3.12, 11.329], [-1.828, 2.507, 12.424], [-8.686, 7.381, 12.519], [-5.066, 4.712, 12.613], [-5.595, 7.839, 13.286], [-1.829, 5.169, 13.948], [0.733, 3.339, 13.839], [-7.297, 9.042, 14.753], [-3.94, 6.61, 14.813], [-6.872, 6.044, 15.839], [-3.585, 3.729, 15.96], [-0.086, 1.255, 15.917]]}}, {"contact_face": "(10-11)", "contact_strains_percent": [3.7, 3.2], "area_angstrom2": 53.8, "formula": "C144Ge20Y15", "electron_barrier_eV": 4.13, "hole_barrier_eV": 1.17, "interface_energy_J_per_m2": 3.78, "rough_electron_barriers_at_the_semiconductors_upper_and_lower_faces_from_the_field_in_its_middle_eV": [4.28, 3.98], "k_mesh": [4, 4, 1], "largest_force_eV_per_angstrom": 0.28, "relaxation_settled": true, "thickest_mixed_layer_angstrom": 0.0, "contact_atoms": 35, "contact_atoms_over_3.6_angstrom_from_the_semiconductors": 23, "structure_from_the_learned_potential": {"lattice_angstrom": [[0.0, 7.121, 0.0], [-7.553, -3.561, 0.0], [1.077, 0.243, 30.181]], "species": ["Ge", "Y", "Ge", "Y", "Ge", "Y", "Y", "Ge", "Ge", "C", "C", "C", "C", "C", "C", "C", "C", "C", "C", "C", "C", "C", "C", "C", "C", "C", "C", "C", "C", "C", "C", "C", "C", "C", "C", "C", "C", "C", "C", "C", "C", "C", "C", "C", "C", "C", "C", "C", "C", "C", "C", "C", "C", "C", "C", "C", "C", "C", "C", "C", "C", "C", "C", "C", "C", "C", "C", "C", "C", "C", "C", "C", "C", "C", "C", "C", "C", "C", "C", "C", "C", "C", "C", "C", "C", "C", "C", "C", "C", "C", "C", "C", "C", "C", "C", "C", "C", "C", "C", "C", "C", "C", "C", "C", "C", "C", "C", "C", "C", "C", "C", "C", "C", "C", "C", "C", "C", "C", "C", "C", "C", "C", "C", "C", "C", "C", "C", "C", "C", "C", "C", "C", "C", "C", "C", "C", "C", "C", "C", "C", "C", "C", "C", "C", "C", "C", "C", "C", "C", "C", "C", "C", "C", "Ge", "Ge", "Y", "Y", "Y", "Ge", "Y", "Ge", "Ge", "Y", "Ge", "Y", "Ge", "Ge", "Y", "Ge", "Ge", "Y", "Ge", "Y", "Ge", "Ge", "Y", "Ge", "Ge", "Y"], "cartesian_positions_angstrom": [[-4.676, 1.412, -11.118], [-0.029, 6.19, -10.789], [-2.654, 4.964, -10.585], [-6.384, -0.664, -9.232], [-1.241, 1.405, -9.012], [-3.967, 3.202, -8.889], [-3.454, -0.16, -8.824], [-1.172, 4.222, -8.584], [-6.665, 3.761, -8.31], [-5.029, -0.93, -6.976], [-3.78, 1.815, -6.966], [-1.272, 1.843, -6.942], [-3.766, -1.759, -6.932], [-6.32, -1.745, -6.919], [-1.247, 5.379, -6.904], [-0.011, 2.673, -6.904], [-2.523, 2.678, -6.898], [-2.506, -0.947, -6.87], [-7.495, 2.625, -6.87], [-5.069, 2.616, -6.857], [-6.274, 1.807, -6.768], [-3.778, 0.871, -5.708], [-1.268, 0.877, -5.698], [-5.039, -0.005, -5.701], [-3.786, 4.44, -5.689], [-2.518, -0.0, -5.679], [-2.524, 3.581, -5.677], [-6.299, 0.836, -5.67], [-1.257, 4.45, -5.66], [-7.565, 0.002, -5.664], [-5.04, 3.583, -5.655], [-6.296, -2.668, -5.654], [0.001, 0.02, -5.646], [-3.778, 1.772, -4.426], [-1.274, 1.778, -4.415], [-5.033, -0.891, -4.421], [-3.777, -1.775, -4.412], [-1.254, 5.347, -4.401], [-2.527, 2.674, -4.408], [-6.301, -1.773, -4.404], [-0.016, 2.665, -4.403], [-5.034, 2.67, -4.403], [-2.516, -0.886, -4.4], [0.0, 6.235, -4.396], [-6.292, 1.778, -4.394], [0.0, 0.0, -3.147], [-1.259, 4.451, -3.147], [0.0, 3.561, -3.147], [-1.259, 0.89, -3.147], [-5.036, 3.561, -3.147], [-6.294, 0.89, -3.147], [-5.036, 0.0, -3.147], [-6.294, -2.67, -3.147], [-2.518, 3.561, -3.147], [-3.777, 0.89, -3.147], [-2.518, 0.0, -3.147], [-3.777, 4.451, -3.147], [-6.294, -1.78, -1.888], [0.0, 6.231, -1.888], [-6.294, 1.78, -1.888], [0.0, 2.67, -1.888], [-3.777, -1.78, -1.888], [-5.036, 2.67, -1.888], [-3.777, 1.78, -1.888], [-5.036, -0.89, -1.888], [-1.259, 5.341, -1.888], [-2.518, 2.67, -1.888], [-1.259, 1.78, -1.888], [-2.518, -0.89, -1.888], [-5.036, 0.0, -0.629], [-6.294, -2.67, -0.629], [-5.036, 3.561, -0.629], [-6.294, 0.89, -0.629], [-2.518, 0.0, -0.629], [-3.777, 4.451, -0.629], [-2.518, 3.561, -0.629], [-3.777, 0.89, -0.629], [0.0, 0.0, -0.629], [-1.259, 4.451, -0.629], [0.0, 3.561, -0.629], [-1.259, 0.89, -0.629], [-3.777, 1.78, 0.629], [-5.036, -0.89, 0.629], [-3.777, -1.78, 0.629], [-5.036, 2.67, 0.629], [-1.259, 1.78, 0.629], [-2.518, -0.89, 0.629], [-1.259, 5.341, 0.629], [-2.518, 2.67, 0.629], [-6.294, -1.78, 0.629], [-7.553, 2.67, 0.629], [-6.294, 1.78, 0.629], [-7.553, -0.89, 0.629], [-2.518, 3.561, 1.888], [-3.777, 0.89, 1.888], [-2.518, 0.0, 1.888], [-3.777, 4.451, 1.888], [0.0, 3.561, 1.888], [-1.259, 0.89, 1.888], [0.0, 0.0, 1.888], [-1.259, 4.451, 1.888], [-5.036, 0.0, 1.888], [-6.294, -2.67, 1.888], [-5.036, 3.561, 1.888], [-6.294, 0.89, 1.888], [-1.259, 5.341, 3.147], [-2.518, 2.67, 3.147], [-1.259, 1.78, 3.147], [-2.518, -0.89, 3.147], [-6.294, 1.78, 3.147], [-7.553, -0.89, 3.147], [-6.294, -1.78, 3.147], [-7.553, 2.67, 3.147], [-3.777, 1.78, 3.147], [-5.036, -0.89, 3.147], [-3.777, -1.78, 3.147], [-5.036, 2.67, 3.147], [-5.034, 3.563, 4.391], [-3.784, 0.886, 4.401], [-5.032, -0.018, 4.408], [-3.764, 4.441, 4.409], [-6.294, -2.666, 4.403], [-6.29, 0.874, 4.403], [0.005, -0.006, 4.405], [-1.26, 4.45, 4.408], [-2.51, 3.549, 4.41], [-0.002, 3.556, 4.432], [-2.521, 0.006, 4.419], [-1.255, 0.887, 4.411], [-5.036, 2.674, 5.637], [-6.283, 1.784, 5.65], [-3.789, 1.787, 5.659], [-5.023, -0.92, 5.675], [-7.542, 2.65, 5.675], [-6.284, -1.776, 5.68], [-3.762, -1.789, 5.673], [-2.521, 2.642, 5.68], [-1.259, 5.342, 5.687], [-2.522, -0.909, 5.678], [-7.543, -0.903, 5.71], [-1.258, 1.776, 5.7], [-7.528, -3.515, 6.887], [-5.038, 3.592, 6.891], [-5.02, -0.026, 6.893], [-1.27, 4.382, 6.901], [-3.814, 0.875, 6.897], [-6.259, 0.848, 6.921], [-3.741, 4.397, 6.927], [-6.291, -2.695, 6.922], [-2.494, 3.556, 6.926], [-2.534, 0.02, 6.939], [-1.241, 0.833, 6.966], [-0.006, 3.608, 6.994], [-5.133, 2.158, 8.313], [-3.56, -1.344, 8.546], [-0.487, 5.726, 8.686], [-2.396, 1.73, 8.824], [-6.444, -1.119, 8.83], [-2.262, 4.13, 10.317], [-5.085, 3.082, 10.882], [-0.515, 0.541, 10.972], [-7.491, 1.231, 11.482], [-3.282, -0.73, 11.733], [-6.312, -1.46, 12.112], [-1.759, 2.788, 12.817], [-4.778, 1.49, 13.255], [-4.588, 4.122, 13.537], [-7.496, 3.072, 13.889], [-2.836, 0.471, 14.56], [-2.467, 4.994, 14.759], [-5.718, -0.742, 15.115], [-1.163, 2.237, 15.638], [-4.173, 2.796, 16.226], [-7.446, 1.409, 16.389], [-7.072, -3.069, 16.742], [-2.433, -0.534, 17.317], [-5.458, 0.495, 17.887], [-5.051, -2.028, 18.045], [-0.604, 2.781, 18.475]]}, "structure_relaxed_in_r2scan": {"lattice_angstrom": [[0.0, 7.121, 0.0], [-7.553, -3.561, 0.0], [1.131, 0.258, 30.219]], "species": ["Ge", "Y", "Ge", "Y", "Ge", "Y", "Y", "Ge", "Ge", "C", "C", "C", "C", "C", "C", "C", "C", "C", "C", "C", "C", "C", "C", "C", "C", "C", "C", "C", "C", "C", "C", "C", "C", "C", "C", "C", "C", "C", "C", "C", "C", "C", "C", "C", "C", "C", "C", "C", "C", "C", "C", "C", "C", "C", "C", "C", "C", "C", "C", "C", "C", "C", "C", "C", "C", "C", "C", "C", "C", "C", "C", "C", "C", "C", "C", "C", "C", "C", "C", "C", "C", "C", "C", "C", "C", "C", "C", "C", "C", "C", "C", "C", "C", "C", "C", "C", "C", "C", "C", "C", "C", "C", "C", "C", "C", "C", "C", "C", "C", "C", "C", "C", "C", "C", "C", "C", "C", "C", "C", "C", "C", "C", "C", "C", "C", "C", "C", "C", "C", "C", "C", "C", "C", "C", "C", "C", "C", "C", "C", "C", "C", "C", "C", "C", "C", "C", "C", "C", "C", "C", "C", "C", "C", "Ge", "Ge", "Y", "Y", "Y", "Ge", "Y", "Ge", "Ge", "Y", "Ge", "Y", "Ge", "Ge", "Y", "Ge", "Ge", "Y", "Ge", "Y", "Ge", "Ge", "Y", "Ge", "Ge", "Y"], "cartesian_positions_angstrom": [[-4.64, 1.403, -11.156], [0.032, 6.235, -10.812], [-2.646, 5.017, -10.563], [-6.342, -0.673, -9.266], [-1.235, 1.504, -9.006], [-3.953, 3.191, -8.944], [-3.424, -0.093, -8.8], [-1.107, 4.317, -8.65], [-6.652, 3.755, -8.283], [-5.03, -0.932, -6.961], [-3.774, 1.826, -6.962], [-1.262, 1.856, -6.939], [-3.769, -1.757, -6.903], [-6.313, -1.765, -6.914], [-1.251, 5.382, -6.888], [0.008, 2.657, -6.883], [-2.523, 2.66, -6.87], [-2.506, -0.974, -6.858], [-7.513, 2.628, -6.872], [-5.072, 2.617, -6.866], [-6.289, 1.834, -6.722], [-3.786, 0.878, -5.708], [-1.261, 0.882, -5.702], [-5.04, -0.012, -5.701], [-3.776, 4.431, -5.688], [-2.52, 0.017, -5.696], [-2.513, 3.581, -5.682], [-6.291, 0.841, -5.658], [-1.242, 4.448, -5.661], [-7.55, -0.003, -5.659], [-5.039, 3.576, -5.655], [-6.296, -2.677, -5.648], [0.003, 0.013, -5.641], [-3.771, 1.777, -4.422], [-1.262, 1.78, -4.418], [-5.03, -0.892, -4.415], [-3.776, -1.775, -4.413], [-1.257, 5.351, -4.402], [-2.515, 2.673, -4.412], [-6.293, -1.778, -4.404], [-0.001, 2.663, -4.399], [-5.03, 2.67, -4.404], [-2.518, -0.884, -4.411], [0.004, 6.233, -4.396], [-6.285, 1.786, -4.386], [0.0, 0.0, -3.147], [-1.259, 4.451, -3.147], [0.0, 3.561, -3.147], [-1.259, 0.89, -3.147], [-5.036, 3.561, -3.147], [-6.294, 0.89, -3.147], [-5.036, 0.0, -3.147], [-6.294, -2.67, -3.147], [-2.518, 3.561, -3.147], [-3.777, 0.89, -3.147], [-2.518, 0.0, -3.147], [-3.777, 4.451, -3.147], [-6.294, -1.78, -1.888], [0.0, 6.231, -1.888], [-6.294, 1.78, -1.888], [0.0, 2.67, -1.888], [-3.777, -1.78, -1.888], [-5.036, 2.67, -1.888], [-3.777, 1.78, -1.888], [-5.036, -0.89, -1.888], [-1.259, 5.341, -1.888], [-2.518, 2.67, -1.888], [-1.259, 1.78, -1.888], [-2.518, -0.89, -1.888], [-5.036, 0.0, -0.629], [-6.294, -2.67, -0.629], [-5.036, 3.561, -0.629], [-6.294, 0.89, -0.629], [-2.518, 0.0, -0.629], [-3.777, 4.451, -0.629], [-2.518, 3.561, -0.629], [-3.777, 0.89, -0.629], [0.0, 0.0, -0.629], [-1.259, 4.451, -0.629], [0.0, 3.561, -0.629], [-1.259, 0.89, -0.629], [-3.777, 1.78, 0.629], [-5.036, -0.89, 0.629], [-3.777, -1.78, 0.629], [-5.036, 2.67, 0.629], [-1.259, 1.78, 0.629], [-2.518, -0.89, 0.629], [-1.259, 5.341, 0.629], [-2.518, 2.67, 0.629], [-6.294, -1.78, 0.629], [-7.553, 2.67, 0.629], [-6.294, 1.78, 0.629], [-7.553, -0.89, 0.629], [-2.518, 3.561, 1.888], [-3.777, 0.89, 1.888], [-2.518, 0.0, 1.888], [-3.777, 4.451, 1.888], [0.0, 3.561, 1.888], [-1.259, 0.89, 1.888], [0.0, 0.0, 1.888], [-1.259, 4.451, 1.888], [-5.036, 0.0, 1.888], [-6.294, -2.67, 1.888], [-5.036, 3.561, 1.888], [-6.294, 0.89, 1.888], [-1.259, 5.341, 3.147], [-2.518, 2.67, 3.147], [-1.259, 1.78, 3.147], [-2.518, -0.89, 3.147], [-6.294, 1.78, 3.147], [-7.553, -0.89, 3.147], [-6.294, -1.78, 3.147], [-7.553, 2.67, 3.147], [-3.777, 1.78, 3.147], [-5.036, -0.89, 3.147], [-3.777, -1.78, 3.147], [-5.036, 2.67, 3.147], [-5.037, 3.563, 4.393], [-3.777, 0.892, 4.405], [-5.033, -0.001, 4.397], [-3.777, 4.447, 4.402], [-6.295, -2.668, 4.407], [-6.295, 0.882, 4.407], [0.004, 0.006, 4.408], [-1.266, 4.45, 4.412], [-2.519, 3.562, 4.404], [-0.007, 3.564, 4.422], [-2.52, 0.005, 4.411], [-1.256, 0.887, 4.414], [-5.029, 2.684, 5.637], [-6.285, 1.798, 5.652], [-3.776, 1.797, 5.651], [-5.038, -0.901, 5.659], [-7.546, 2.655, 5.679], [-6.289, -1.764, 5.677], [-3.78, -1.781, 5.665], [-2.515, 2.666, 5.675], [-1.262, 5.361, 5.686], [-2.53, -0.897, 5.682], [-7.547, -0.896, 5.704], [-1.26, 1.8, 5.688], [-7.531, -3.476, 6.873], [-5.035, 3.596, 6.884], [-5.036, -0.013, 6.879], [-1.284, 4.384, 6.874], [-3.824, 0.887, 6.892], [-6.264, 0.872, 6.91], [-3.753, 4.423, 6.918], [-6.289, -2.692, 6.906], [-2.512, 3.568, 6.928], [-2.536, 0.044, 6.927], [-1.237, 0.839, 6.902], [-0.015, 3.628, 6.966], [-5.064, 2.154, 8.256], [-3.531, -1.34, 8.507], [-0.412, 5.683, 8.688], [-2.318, 1.777, 8.802], [-6.374, -1.036, 8.874], [-2.235, 4.173, 10.279], [-5.138, 3.071, 10.913], [-0.49, 0.592, 10.999], [-7.542, 1.344, 11.516], [-3.242, -0.747, 11.785], [-6.299, -1.416, 12.17], [-1.723, 2.813, 12.82], [-4.698, 1.501, 13.258], [-4.551, 4.156, 13.528], [-7.461, 3.096, 13.925], [-2.79, 0.533, 14.577], [-2.502, 5.015, 14.777], [-5.649, -0.702, 15.141], [-1.15, 2.27, 15.653], [-4.127, 2.838, 16.253], [-7.285, 1.485, 16.437], [-7.031, -3.001, 16.779], [-2.34, -0.528, 17.335], [-5.405, 0.54, 17.924], [-5.036, -1.967, 18.043], [-0.558, 2.815, 18.485]]}}], "notes_on_the_results": {"notes": ["the search could add or remove atoms at the chemical potentials given, as if from a reservoir, and the interface energy includes what that gained; had the two crystals been their only source, with pure elements left over, the same cells would give 4.15 J/m², or less if those elements reacted in turn"]}, "run_times": ["structure search with the learned potential PET-MAD, 2 runs (174 to 179 atoms): 1,112 to 1,117 s each on 16 vCPUs (AMD EPYC).", "r²SCAN relaxation in our DFT code, 2 runs (174 to 179 atoms): 263 to 629 s each on 16 vCPUs (AMD EPYC, Intel Xeon).", "r²SCAN single point in our DFT code (174 atoms): 168 s on 16 vCPUs (AMD EPYC).", "r²SCAN single point in our DFT code (179 atoms): 80 s on 16 vCPUs (AMD EPYC)."]}